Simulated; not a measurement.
{"formula": "GeSb4Te6S", "space_group": "P-3m1", "property": "lattice thermal conductivity", "of": {"temperature_K": 300}, "method": {"name": "the phonons' Boltzmann equation with three-phonon, four-phonon and isotope scattering, and wave-like tunnelling between branches, on forces from r²SCAN+rVV10", "program": "The DFT code, phono3py 4.13 and FourPhonon 1.3, with our own scripts for the force constants", "known_error": "In our tests near 300 K, some in PBEsol, crystals that were too anharmonic for this method or had imaginary modes came out at 0.3 to 4 times the measured value."}, "notes": ["Te and S are ordered here on sites with like surroundings, over which a real sample may mix them at random. The conductivity is the ordered model's. Scattering by disorder is left out, so the disordered alloy's may be several times lower, above all where it mixes unlike masses.", "An element's sites are numbered in the order in which the structure lists them.", "Wavevectors q are in the reciprocal axes of the conventional cell.", "The values leave out spin–orbit coupling.", "The remaining notes are on the crystal's structure and ground state.", "Without spin–orbit coupling, a narrow gap in r²SCAN+rVV10 of a compound of Sb, Te, Hg or Tl can be too wide as well as too narrow.", "With spin–orbit coupling a gap in r²SCAN+rVV10 is usually too narrow, so it needn't be nearer the real one than the gap without."], "caution": "Some of these results are doubtful; see the notes after them.", "structure": {"cell": {"a": 4.217, "c": 23.745}, "sites": [["Ge", "1a", 0, 0, 0], ["Sb", "2d", "1/3", "2/3", 0.1566], ["Sb", "2d", "1/3", "2/3", 0.4313], ["Te", "2c", 0, 0, 0.229], ["Te", "2d", "1/3", "2/3", 0.6412], ["Te", "2d", "1/3", "2/3", 0.9288], ["S", "1b", 0, 0, 0.5]], "relaxed_in": "r²SCAN+rVV10", "starting_structure": "a calculated one, made by putting other elements into a structure from the Materials Project or the Crystallography Open Database and relaxing it with the learned potential PET-OMat"}, "values": {"conductivity_W_per_m_K": null}, "ground_state": {"method": "r²SCAN+rVV10", "program": "dft", "energy_above_hull_meV_per_atom": 18, "magnetic_order": "none"}, "notes_on_the_results": {"notes": ["The conductivity isn't settled, since at 300 K the calculated widths of its phonons are on average 9.3% of their frequencies, and we trust this perturbation theory only up to 8%. Without four-phonon scattering, whose calculated rates are unsure once they are so high, the mean width would be 6.1%. The fitted force constants give no imaginary phonon.", "Much of the heat would pass by tunnelling between modes, which this method overestimates in a crystal of weakly bound layers, chains or molecules. The solution itself came to 0.85 W/(m K), as a mean over directions. That and the figures below may be far off, and count as no values. In our tests, crystals that were too anharmonic mostly came out at 0.4 to 0.9 times their measured conductivities, but CuI at 4 times. The force constants were fitted to the forces in 90 randomly displaced supercells, with Born charges found by perturbation theory with r²SCAN.", "By direction, the solution came to 1.09 W/(m K) in the plane of a and b, and 0.36 along c. The lowest isn't settled, since much of it is tunnelling between modes, which this method overestimates across weakly bound layers or chains.", "The heat capacity is 1.33 MJ/(m³ K). In displacements as large as classical thermal motion's, the cubic forces are 21% of the harmonic ones. The strongest bonds set that figure, which says little of a loosely held atom. Over all the modes, most of which carry little heat, the phonons' widths are on average 9.3% of their frequencies, and would be 6.1% without four-phonon scattering. Four-phonon collisions make 16% of the scattering of those that carry the heat.", "Half of the heat is carried by phonons below 32 cm⁻¹, and nine tenths below 120, in a spectrum that reaches 226. Half is carried by free paths of over 7.3 nm, in modes that hold 1.7% of the heat capacity. Half is carried by phonons that are faster than 1.5 km/s, and half by those that live longer than 4.8 ps. These medians follow whichever modes still carry the heat, so more scattering can raise them.", "By frequency, in steps of 20 cm⁻¹ from zero, the shares of the heat are 23, 34, 15, 6, 6, 5 and 5%, with 5% above 140. By branch, counted from the lowest at each wavevector, the first 6 carry 19, 11, 9, 7, 10 and 7%, and the other 30 together 37%.", "These are the 8 modes with the largest shares of the heat on this mesh of 675 wavevectors, each with its number of equivalent wavevectors, its frequency, speed and lifetime, and their joint share: branch 1 at q = (1/15, 0, 0), ×6, 11 cm⁻¹, 2.0 km/s, 27 ps, 3.9%; branch 5 at q = (0, 1/15, 1/3), ×6, 22 cm⁻¹, 2.7 km/s, 14 ps, 3.0%; branch 1 at q = (1/15, 0, 1/3), ×6, 11 cm⁻¹, 1.3 km/s, 53 ps, 2.7%; branch 2 at q = (1/15, 0, 0), ×6, 12 cm⁻¹, 1.8 km/s, 21 ps, 2.6%; branch 3 at q = (0, 0, 1/3), ×2, 11 cm⁻¹, 2.2 km/s, 51 ps, 2.5%; branch 5 at q = (1/15, 0, 0), ×6, 22 cm⁻¹, 2.1 km/s, 13 ps, 2.0%; branch 5 at q = (1/15, 0, 1/3), ×6, 25 cm⁻¹, 2.6 km/s, 9.5 ps, 1.9%; branch 1 at q = (0, 1/15, 1/3), ×6, 14 cm⁻¹, 1.8 km/s, 20 ps, 1.9%. The modes nearest Γ also stand for the longer waves that the mesh misses, so their shares, and those of the lowest frequencies, depend on the mesh. The four-phonon rates are sampled at random, so the lifetime and share of a mode that is scattered mostly that way can be far off.", "It would be 16% higher without four-phonon scattering, the same with one isotope of each element, and 1% lower by relaxation times, which treat every collision as resisting the flow. Tunnelling between modes gives 36% of it, or 0.30 W/(m K), which is left out of the shares of the heat above. Our own correction for the longest sound waves, which phono3py's mesh samples poorly, gives 6% of the conductivity. In grains of 100 nm, whose walls scatter every phonon, it is 0.77 W/(m K), or 91% as much. That includes 0.30 W/(m K) of tunnelling, which was calculated again with the walls' scattering added to the modes' widths. Of the heat in those grains, tunnelling aside, half is carried below 39 cm⁻¹ and nine tenths below 123, and the lowest three branches carry 34%. Tunnelling isn't calculated again for the mean values without four-phonon scattering and with one isotope of each element, but is held at 0.30 W/(m K).", "By the fitted force constants, the lowest optical mode at Γ is 14 cm⁻¹, moving the atoms mostly perpendicular to c, with 49% of its kinetic energy on Sb (34% on Sb2 and 16% on Sb1) and 42% on Te (24% on Te2); and the lowest mode of the waves that double the cell, at A, is 10 cm⁻¹, moving the atoms mostly perpendicular to c, with 54% of its kinetic energy on Te (28% on Te3 and 26% on Te1), 34% on Sb (34% on Sb1) and 12% on Ge. Under 40 cm⁻¹ the fit can be off by tens of cm⁻¹, and can hide a weak instability. A mode can be low because its atoms are heavy, so these shares needn't show which atom is held most loosely.", "At 300 K its phonons are strongly damped. Heat then also shifts their frequencies, which is left out, and can change the value by a third or more.", "A separate calculation of its harmonic spectrum, by frozen waves, found no imaginary mode at its own wavevectors."]}, "run_times": {"this_property": ["Drawing of randomly displaced supercells: 1 s on 4 vCPUs (AMD EPYC).", "r²SCAN+rVV10 single point, 94 runs: from 12 s (36 atoms, 9 k-points) to 50 s (60 atoms, 12 k-points) on 16 vCPUs, summing to 45 min.", "r²SCAN DFPT permittivity and Born charges with their ground state (12 atoms, 144 k-points, 441-point k-mesh for the density and further k-points of its own for the field's response): 97 s on 16 vCPUs (AMD EPYC).", "phono3py and FourPhonon, phonon Boltzmann transport with three-phonon scattering and randomly sampled four-phonon processes, after a fit of force constants to given forces (12 atoms, 675 three-phonon q-points): 5.5 min on 16 vCPUs (AMD EPYC).", "Together these used 14 vCPU-hours."]}}